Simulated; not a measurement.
{"formula": "Sr2MgRh4As3", "space_group": "P-4m2", "property": "optical response and colour of a metal", "method": {"name": "r²SCAN", "program": "dft", "known_error": "In our tests on 21 metals, its reflectance near 633 nm missed the measured one by 4 percentage points in the median, but by 19 to 28 in copper, TiN and AuAl₂, and in an earlier test by 38 in VN."}, "notes": ["The spectrum is that of independent particles, without local fields or spin–orbit coupling. The free electrons' damping isn't calculated, but taken as 0.1 eV. The transitions between bands are smeared by 0.1 eV, and their lifetimes, which would smooth peaks and dips, are left out.", "A reflectance is a flat surface's at normal incidence, and the colour is that of its mirror reflection in daylight. They and ε are means over polarisations. The film is free-standing and has that mean ε, and the sunlight is AM1.5G. The sphere is far smaller than the wavelength, and a value for a range is a mean over photon energy.", "The lowest plasmon is taken as the first energy at which ε₁ rises through zero with an ε₂ under 2, or under 5 if that zero is sharp. The strongest peak of energy loss can lie far higher. Over 8 eV ε₁ often grazes zero, so the plasmon can be many eV wide, and another zero could have counted. Its energy hasn't been tested against measurement."], "structure": {"cell": {"a": 4.206, "c": 10.582}, "sites": [["Sr", "2g", 0, 0.5, 0.2512], ["Mg", "1a", 0, 0, 0], ["Rh", "1c", 0.5, 0.5, 0.5], ["Rh", "1d", 0, 0, 0.5], ["Rh", "2g", 0, 0.5, 0.8601], ["As", "1b", 0.5, 0.5, 0], ["As", "2g", 0, 0.5, 0.6302]], "relaxed_in": "r²SCAN", "starting_structure": "a calculated one from the Alexandria database"}, "values": {"unscreened_plasma_energy_of_free_electrons_eV": 3.29, "polarisation_of_plasmon_and_onset": "none, as they are those of the mean ε", "lowest_plasmon_eV": 14.35, "interband_onset_eV": null, "reflectance_percent": {"450 nm": 47, "550 nm": 55, "633 nm": 52, "650 nm": 52}, "permittivity_at_633_nm": {"ε1": 0.2, "ε2": 16}, "interband_ε2": {"0.5 eV": 55, "0.75 eV": 43, "1 eV": 33, "1.25 eV": 23, "1.5 eV": 17, "2 eV": 16, "3 eV": 8.7, "5 eV": 5.3}, "colour_CIELAB": {"L*": 78, "a*": -2, "b*": 6, "C*": 7}, "sunlight_absorbed_by_an_opaque_piece_percent": 45, "daylight_through_a_10_nm_film_percent": 30, "width_of_hyperbolic_range_eV": 0.0, "absorption_of_a_small_sphere_in_water_um2_per_um3": {"400 to 700 nm": 22, "700 to 1350 nm": 6.1}, "mean_interband_ε2_from_800_to_2500_nm": 32}, "ground_state": {"method": "r²SCAN", "program": "dft", "energy_above_hull_meV_per_atom": 41, "magnetic_order": "none"}, "notes_on_the_results": {"notes": ["The mean ε₁ first rises through zero at 1.87 eV, but with an ε₂ of 16 that is too damped to count as a plasmon. The lowest zero that is sharp, or has little loss, is the plasmon at 14.35 eV.", "The mean ε₂ of the transitions between bands is already over 1 at 0.3 eV, the lowest energy that is looked at, so no onset is given. A clear window, in which it stays under 1 just above the plasmon, is looked for only where the plasmon lies under 5 eV.", "At 633 nm, by axis, ε is 4.6 + 17i across c and −8.6 + 15i along c. Depending on the polarisation, it reflects 47% across c and 63% along c, a contrast of 16 points.", "The absorption of a small sphere of it in water has no strong, clear peak between 0.5 and 5 eV, but rises to 53 μm² per μm³ by 5 eV. The sphere's plasmon needs ε₁ near −3.5 and a small ε₂.", "From 1.04 eV to 2.39 eV, ε₁ is negative for one polarisation and positive for another, and that is the widest of several such stretches. But to count as hyperbolic it has to be larger in size than ε₂ in both, and no such range is 0.05 eV wide. Within that stretch it comes nearest at 1.60 eV, where ε is 5.7 + 17i across c and −14 + 18i along c."]}, "run_times": {"this_property": ["r²SCAN single point with independent-particle optics (10 atoms, 300 k-points, 75-point k-mesh for the optics, 159 bands, k·p interpolation between the k-points): 77 s on 4 vCPUs (AMD EPYC)."]}}